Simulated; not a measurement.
{"formula": "LiPtI4", "space_group": "P2_1/c", "property": "Bader charges", "method": {"name": "r²SCAN+rVV10, with Bader's analysis of the density", "program": "our DFT code", "known_error": "In our tests on over 100 crystals, our DFT code's and VASP's mean charges of an element differed by 0.01 e in the median, and by about 0.3 e at most, in perchlorates, where our DFT code's match a calculation with all the electrons."}, "notes": ["Sites are numbered by element in the order of the structure's list, and are given only where an element's atoms differ by 0.05 e or more.", "A Bader charge is not an oxidation state: in a salt it's usually smaller, and in an alloy it also counts how the atoms share the space.", "Our own script averages the atoms' charges, and gives any maximum of the density on a bond between two like atoms of a non-metal or metalloid to those atoms.", "The values leave out spin–orbit coupling.", "The remaining notes are on the crystal's structure and ground state.", "Without a U, the gap in r²SCAN+rVV10 of a compound with moments on an open d shell can be several times too narrow.", "The magnetic orders were compared without spin–orbit coupling, which is strong on Pt, and can change which is lowest.", "r²SCAN+rVV10 can choose the wrong magnetic order, or give one to a crystal that really has none."], "caution": "The crystal's structure or ground state is in some doubt; see the notes after the results.", "values": {"mean_charges_e": {"Li": 0.9, "Pt": 0.12, "I": -0.25}, "charges_of_unlike_sites_e": {"I1": -0.36, "I2": -0.15}, "mean_basin_volumes_Å3": {"Li": 3.9, "Pt": 19.9, "I": 40.9}}, "structure": {"cell": {"a": 7.02, "b": 4.122, "c": 13.221, "beta": 101.76}, "sites": [["Li", "2a", 0, 0, 0], ["Pt", "2d", 0.5, 0, 0.5], ["I", "4e", 0.1459, 0.0013, 0.3772], ["I", "4e", 0.3879, 0.0497, 0.1206]], "relaxed_in": "r²SCAN+rVV10", "starting_structure": "a calculated one from the Alexandria database"}, "ground_state": {"method": "r²SCAN+rVV10", "program": "our DFT code", "energy_above_hull_meV_per_atom": 53, "magnetic_order": "antiferromagnetic"}, "notes_on_the_results": {"notes": ["The remaining notes are on the crystal's structure and ground state.", "In its magnetic order, a distortion shifts atoms by up to 0.01 Å, which is averaged out in the structure that is given.", "The ground state's band edges weren't searched for again with spin–orbit coupling, so its gap with that may be too wide."]}, "run_times": {"this_property": ["Our DFT code, r²SCAN+rVV10 single point with Bader charges (48 atoms, 36 k-points, spin-polarised): 7.9 min on 16 vCPUs (Intel Xeon)."]}}